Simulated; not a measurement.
{"formula": "MnH2C6O4S", "space_group": "C2/c", "property": "Bader charges", "method": {"name": "r²SCAN+rVV10, with Bader's analysis of the density", "program": "our DFT code", "known_error": "In our tests on over 100 crystals, our DFT code's and VASP's mean charges of an element differed by 0.01 e in the median, and by about 0.3 e at most, in perchlorates, where our DFT code's match a calculation with all the electrons."}, "notes": ["Sites are numbered by element in the order of the structure's list, and are given only where an element's atoms differ by 0.05 e or more.", "A Bader charge is not an oxidation state: in a salt it's usually smaller, and in an alloy it also counts how the atoms share the space.", "Our own script averages the atoms' charges, and gives any maximum of the density on a bond between two like atoms of a non-metal or metalloid to those atoms.", "The remaining notes are on the crystal's structure and ground state.", "Without a U, the gap in r²SCAN+rVV10 of a compound with moments on an open d shell can be several times too narrow.", "r²SCAN+rVV10 can choose the wrong magnetic order, or give one to a crystal that really has none."], "structure": {"cell": {"a": 4.562, "b": 26.264, "c": 6.033, "beta": 110.16}, "sites": [["Mn", "4e", 0, 0.2228, 0.25], ["H", "8f", 0.2246, 0.4277, 0.9668], ["C", "8f", 0.071, 0.369, 0.1611], ["C", "8f", 0.1227, 0.4173, 0.0976], ["C", "8f", 0.1399, 0.3248, 0.0345], ["O", "8f", 0.0236, 0.2842, 0.4881], ["O", "8f", 0.1518, 0.1696, 0.0547], ["S", "4e", 0, 0.4624, 0.25]], "relaxed_in": "r²SCAN+rVV10", "starting_structure": "a measured one from the Crystallography Open Database"}, "values": {"mean_charges_e": {"Mn": 1.62, "H": 0.13, "C": 0.51, "O": -1.29, "S": 0.27}, "charges_of_unlike_sites_e": {"C1": 0.06, "C2": -0.26, "C3": 1.72, "O1": -1.32, "O2": -1.27}, "mean_basin_volumes_Å3": {"Mn": 9.9, "H": 6.7, "C": 8.7, "O": 14.4, "S": 27.7}}, "ground_state": {"method": "r²SCAN+rVV10", "program": "our DFT code", "energy_above_hull_meV_per_atom": 200, "magnetic_order": "antiferromagnetic"}, "notes_on_the_results": {"notes": ["The basins leave out 5% of the cell, where the density is under 0.001 electrons per bohr³."]}, "run_times": {"this_property": ["Our DFT code, r²SCAN+rVV10 single point with Bader charges (56 atoms, 60 k-points, spin-polarised): 1.8 min on 16 vCPUs (AMD EPYC)."]}}